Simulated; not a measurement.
{"material": "amorphous Ge₀.₆Al₀.₄O₁.₁N₀.₄₇ on 4H-SiC", "family": "amorphous insulators on GaN and silicon carbide", "design": {"channel": "4H-SiC", "host": "Ge", "guest": "Al", "share": 0.4, "nitrogen": 0.3}, "what": "one cell of amorphous Ge₀.₆Al₀.₄O₁.₁N₀.₄₇", "formula": "Al19Ge29N23O52", "method": "Quenched from the melt with the learned potential PET-MAD, which also gave the vibrations, and relaxed with its cell in r²SCAN (our DFT code). The gap with vibrations is from one snapshot, so its difference from the gap at rest is noisy. A gap is at Γ. It passes over one filled level for every 20 anions, and up to as many empty ones that are spread over fewer than ten atoms. The optical permittivity is from r²SCAN in VASP.", "check_against_measurements": {"summary": "Barriers for holes were compared with 18 photoemission values from three groups, mostly of simple oxides on GaN. A change of insulator within one group's values was 0.63 eV off, against 1.03 eV for predicting no change, but among the metal oxides alone it was hardly better than predicting no change. Barriers for electrons failed the same check (1.6 eV off, no better than no change), and oxynitrides, the interface's own dipole and the other properties are unchecked.", "properties": {"barrier for holes": {"bar": "missed, with an error in a change of 0.63 eV, where 0.5 was allowed and predicting no change gives 1.03", "least_change_taken_as_resolved": "0.65 eV"}}, "failed": {"barrier for electrons": "an error in a change of 1.63 eV, against a bar of 0.50 and 1.60 for predicting no change"}}, "known_limit": "Against 12 measured cases on GaN and SiC, ten of this method's conduction edges were within about 0.8 eV, as often high as low. MgO's was about 3 eV too low, and that of an oxide of Al and Ti 1.5 eV too high. So a change in the barrier for electrons between insulators was no better than predicting none.", "caveats": ["By our own rule, a cell is partly crystallised if its cations' strongest Bragg peak is over half a perfect crystal's. Glassy ones have 0.15 to 0.4 of it, and some lie between.", "The hybrid's gaps of these glasses can miss those of real films by about 2 eV either way. Silica's is 9.9 eV against a measured 8.9 (Afanas'ev and Stesmans, 2000), and MgO's barriers on GaN are 2.3 eV for holes and 0.1 for electrons, against a measured 1.2 and 2.8 (Supardan and colleagues, 2019)."], "quench_ps": 14.7, "partly_crystallised": false, "density_g_cm3": 3.825, "optical_permittivity_zz": 3.146, "gap_ev": {"r2scan": 2.866, "hse06": 3.879, "dielectric_dependent_pbe0": 5.248, "dielectric_dependent_pbe0_with_vibrations": 4.841}, "cations": {"Al": {"anions_around": 4.158, "median_bond_angstrom": 1.809}, "Ge": {"anions_around": 4.103, "median_bond_angstrom": 1.809}}, "largest_force_left_ev_angstrom": 0.062, "structure_from_learned_potential": {"lattice_angstrom": [[11.79, 0.0, 0.0], [0.0, 11.79, 0.0], [0.0, 0.0, 11.79]], "sites_fractional": [["Al", 0.8381, 0.7742, 0.8107], ["O", 0.2842, 0.6155, 0.6254], ["O", 0.2136, 0.7799, 0.8056], ["N", 0.8509, 0.958, 0.2417], ["Ge", 0.9316, 0.3189, 0.2331], ["Al", 0.6611, 0.5825, 0.022], ["O", 0.7108, 0.8611, 0.6123], ["Ge", 0.3921, 0.0513, 0.6436], ["Ge", 0.3209, 0.4106, 0.4687], ["Ge", 0.5664, 0.847, 0.5829], ["Ge", 0.3185, 0.1472, 0.0428], ["O", 0.9949, 0.3939, 0.4715], ["O", 0.8878, 0.4554, 0.2682], ["O", 0.4568, 0.4316, 0.5171], ["O", 0.3928, 0.6766, 0.8183], ["Al", 0.9624, 0.9848, 0.7026], ["Ge", 0.9014, 0.2093, 0.9747], ["N", 0.8786, 0.4841, 0.6912], ["Al", 0.0494, 0.586, 0.9224], ["Ge", 0.9785, 0.7578, 0.561], ["N", 0.7132, 0.0127, 0.4217], ["Ge", 0.138, 0.1434, 0.8582], ["O", 0.0893, 0.287, 0.2528], ["N", 0.4788, 0.1101, 0.3343], ["N", 0.8624, 0.0603, 0.0057], ["O", 0.5662, 0.5677, 0.6865], ["O", 0.7002, 0.191, 0.2578], ["Ge", 0.2823, 0.5722, 0.2557], ["O", 0.5964, 0.2451, 0.8964], ["N", 0.8816, 0.3154, 0.087], ["O", 0.2397, 0.3797, 0.5855], ["N", 0.269, 0.7758, 0.4431], ["O", 0.0589, 0.3817, 0.6947], ["Ge", 0.7877, 0.6004, 0.6667], ["O", 0.6442, 0.3598, 0.6932], ["O", 0.9625, 0.4653, 0.9168], ["O", 0.2966, 0.2933, 0.372], ["N", 0.3165, 0.9371, 0.7074], ["O", 0.0716, 0.1884, 0.5591], ["Al", 0.3696, 0.2641, 0.813], ["Ge", 0.9946, 0.4824, 0.5875], ["N", 0.6009, 0.2259, 0.4852], ["N", 0.4278, 0.6225, 0.2808], ["Ge", 0.6952, 0.2458, 0.6021], ["Ge", 0.7748, 0.9668, 0.9228], ["Ge", 0.5972, 0.1224, 0.817], ["O", 0.0525, 0.8686, 0.6413], ["Al", 0.8481, 0.4554, 0.0136], ["Al", 0.5763, 0.2467, 0.3254], ["Ge", 0.8024, 0.94, 0.5224], ["O", 0.3336, 0.1418, 0.5454], ["O", 0.5744, 0.6664, 0.9395], ["O", 0.4536, 0.1348, 0.7604], ["N", 0.0582, 0.6271, 0.5441], ["O", 0.9467, 0.6949, 0.8805], ["Al", 0.4718, 0.9931, 0.2226], ["O", 0.5973, 0.5216, 0.1343], ["O", 0.7578, 0.6227, 0.5256], ["Ge", 0.5324, 0.5072, 0.2623], ["Al", 0.3289, 0.1444, 0.3952], ["O", 0.5026, 0.3632, 0.2761], ["N", 0.5448, 0.7555, 0.4585], ["O", 0.1012, 0.8661, 0.2698], ["O", 0.6356, 0.526, 0.3686], ["Al", 0.9502, 0.3654, 0.8015], ["Al", 0.0795, 0.7449, 0.1758], ["O", 0.7208, 0.6786, 0.778], ["Al", 0.5233, 0.9511, 0.0122], ["Ge", 0.2272, 0.9003, 0.3364], ["N", 0.018, 0.2311, 0.8781], ["O", 0.5772, 0.9231, 0.1456], ["N", 0.376, 0.889, 0.2895], ["O", 0.0428, 0.085, 0.1481], ["Ge", 0.6625, 0.6606, 0.4195], ["O", 0.0433, 0.6361, 0.0611], ["Ge", 0.9408, 0.9781, 0.1192], ["O", 0.8876, 0.7245, 0.6745], ["Ge", 0.4111, 0.7573, 0.3644], ["Al", 0.5078, 0.4339, 0.6561], ["N", 0.2419, 0.5252, 0.4014], ["Ge", 0.5738, 0.0756, 0.4586], ["Ge", 0.792, 0.085, 0.3071], ["O", 0.956, 0.6986, 0.2588], ["O", 0.1671, 0.5528, 0.8419], ["Ge", 0.2558, 0.6368, 0.767], ["O", 0.8886, 0.0384, 0.5911], ["Al", 0.8738, 0.8156, 0.3108], ["Al", 0.9524, 0.251, 0.4931], ["O", 0.4198, 0.3879, 0.7602], ["Al", 0.1702, 0.9011, 0.729], ["N", 0.8995, 0.837, 0.4603], ["Al", 0.2378, 0.3229, 0.2323], ["O", 0.271, 0.4505, 0.1743], ["O", 0.686, 0.1282, 0.6981], ["N", 0.6274, 0.9984, 0.9], ["O", 0.4196, 0.8789, 0.9364], ["Ge", 0.1591, 0.2726, 0.6421], ["O", 0.7568, 0.7049, 0.3083], ["O", 0.8356, 0.2672, 0.5786], ["Ge", 0.3801, 0.8359, 0.8062], ["O", 0.7132, 0.4654, 0.9358], ["O", 0.523, 0.8027, 0.7252], ["O", 0.0852, 0.015, 0.7835], ["N", 0.8134, 0.6051, 0.0788], ["Ge", 0.5589, 0.6645, 0.7954], ["N", 0.1999, 0.0589, 0.3566], ["O", 0.4276, 0.0537, 0.0833], ["N", 0.9911, 0.8418, 0.0762], ["Al", 0.8487, 0.5947, 0.2358], ["O", 0.7827, 0.8173, 0.9545], ["O", 0.822, 0.2921, 0.8577], ["Al", 0.6831, 0.3506, 0.8451], ["O", 0.2754, 0.1953, 0.1735], ["O", 0.3621, 0.2561, 0.9584], ["O", 0.2109, 0.686, 0.2053], ["Ge", 0.2079, 0.6426, 0.4955], ["O", 0.8584, 0.9263, 0.7941], ["Ge", 0.0801, 0.128, 0.2858], ["Ge", 0.9067, 0.7249, 0.0275], ["N", 0.5074, 0.9857, 0.5648], ["O", 0.2111, 0.0733, 0.9673], ["N", 0.2324, 0.2079, 0.7575], ["N", 0.9256, 0.186, 0.3404]]}, "structure_after_r2scan": {"lattice_angstrom": [[11.892, 0.184, -0.162], [0.184, 11.577, 0.1], [-0.162, 0.1, 11.904]], "sites_fractional": [["Al", 0.841, 0.7751, 0.8098], ["O", 0.2844, 0.612, 0.6304], ["O", 0.2191, 0.7801, 0.8052], ["N", 0.8482, 0.9594, 0.2409], ["Ge", 0.9286, 0.3172, 0.2326], ["Al", 0.6646, 0.585, 0.0238], ["O", 0.7102, 0.8582, 0.6122], ["Ge", 0.3913, 0.0531, 0.6419], ["Ge", 0.3178, 0.4057, 0.4675], ["Ge", 0.5663, 0.8442, 0.5832], ["Ge", 0.3199, 0.1496, 0.0408], ["O", 0.9931, 0.3923, 0.4747], ["O", 0.8814, 0.4529, 0.2718], ["O", 0.4514, 0.4288, 0.5194], ["O", 0.3989, 0.6736, 0.8174], ["Al", 0.9618, 0.9874, 0.7036], ["Ge", 0.9078, 0.2101, 0.974], ["N", 0.8838, 0.4817, 0.6913], ["Al", 0.0558, 0.5849, 0.9279], ["Ge", 0.9801, 0.7575, 0.5645], ["N", 0.7101, 0.0093, 0.4189], ["Ge", 0.1419, 0.1419, 0.8572], ["O", 0.0857, 0.286, 0.2542], ["N", 0.4775, 0.1082, 0.3316], ["N", 0.8618, 0.0628, 0.0036], ["O", 0.5675, 0.5682, 0.6871], ["O", 0.6963, 0.1954, 0.2576], ["Ge", 0.2799, 0.5737, 0.258], ["O", 0.6002, 0.2483, 0.893], ["N", 0.8856, 0.3155, 0.0857], ["O", 0.2307, 0.3755, 0.5767], ["N", 0.2705, 0.7752, 0.445], ["O", 0.0639, 0.3786, 0.6976], ["Ge", 0.7921, 0.6015, 0.6671], ["O", 0.6421, 0.3592, 0.6925], ["O", 0.966, 0.467, 0.9178], ["O", 0.2974, 0.2932, 0.3663], ["N", 0.3164, 0.9385, 0.7043], ["O", 0.0648, 0.1814, 0.5651], ["Al", 0.3675, 0.2668, 0.81], ["Ge", 0.9977, 0.4802, 0.5895], ["N", 0.5964, 0.2252, 0.483], ["N", 0.4244, 0.6207, 0.2837], ["Ge", 0.6913, 0.2451, 0.5997], ["Ge", 0.7768, 0.9693, 0.9201], ["Ge", 0.5971, 0.1241, 0.8148], ["O", 0.0521, 0.869, 0.6428], ["Al", 0.8529, 0.4573, 0.0109], ["Al", 0.5718, 0.2468, 0.3231], ["Ge", 0.7993, 0.9373, 0.5236], ["O", 0.3316, 0.1461, 0.5411], ["O", 0.5813, 0.6742, 0.9373], ["O", 0.4546, 0.1384, 0.7557], ["N", 0.0616, 0.6253, 0.5488], ["O", 0.9523, 0.6969, 0.8823], ["Al", 0.47, 0.9876, 0.2216], ["O", 0.6019, 0.5326, 0.1384], ["O", 0.7606, 0.6217, 0.5263], ["Ge", 0.5338, 0.5104, 0.2609], ["Al", 0.3289, 0.141, 0.3918], ["O", 0.499, 0.3666, 0.2692], ["N", 0.5462, 0.7536, 0.4589], ["O", 0.0955, 0.8686, 0.2757], ["O", 0.6348, 0.5224, 0.371], ["Al", 0.9553, 0.3679, 0.8024], ["Al", 0.0759, 0.7467, 0.1802], ["O", 0.7252, 0.6783, 0.7767], ["Al", 0.5263, 0.9481, 0.0133], ["Ge", 0.225, 0.8989, 0.3369], ["N", 0.0239, 0.2327, 0.8822], ["O", 0.574, 0.9118, 0.1487], ["N", 0.3722, 0.8892, 0.2909], ["O", 0.0367, 0.0875, 0.1509], ["Ge", 0.6645, 0.6582, 0.4185], ["O", 0.0457, 0.6328, 0.0659], ["Ge", 0.9375, 0.9797, 0.1214], ["O", 0.89, 0.7251, 0.6758], ["Ge", 0.4106, 0.7548, 0.3674], ["Al", 0.504, 0.4362, 0.6572], ["N", 0.2404, 0.5274, 0.4016], ["Ge", 0.5717, 0.0736, 0.4573], ["Ge", 0.7889, 0.0858, 0.3085], ["O", 0.954, 0.6979, 0.2595], ["O", 0.1739, 0.5528, 0.8502], ["Ge", 0.2612, 0.6322, 0.7716], ["O", 0.8826, 0.0377, 0.5911], ["Al", 0.8701, 0.8146, 0.3131], ["Al", 0.9468, 0.2493, 0.4936], ["O", 0.414, 0.3932, 0.7572], ["Al", 0.172, 0.9027, 0.726], ["N", 0.8977, 0.8355, 0.4614], ["Al", 0.2308, 0.3229, 0.2297], ["O", 0.2595, 0.4547, 0.1749], ["O", 0.6861, 0.1266, 0.6992], ["N", 0.628, 0.9984, 0.902], ["O", 0.4228, 0.883, 0.9325], ["Ge", 0.1583, 0.2666, 0.6389], ["O", 0.7561, 0.7036, 0.3092], ["O", 0.8279, 0.2687, 0.5704], ["Ge", 0.381, 0.8349, 0.8057], ["O", 0.7145, 0.4668, 0.9364], ["O", 0.5248, 0.8039, 0.7243], ["O", 0.0858, 0.0156, 0.783], ["N", 0.8169, 0.6058, 0.077], ["Ge", 0.5653, 0.665, 0.7948], ["N", 0.1987, 0.059, 0.3569], ["O", 0.4313, 0.0543, 0.0827], ["N", 0.9901, 0.8432, 0.077], ["Al", 0.8478, 0.5954, 0.234], ["O", 0.7859, 0.8172, 0.9511], ["O", 0.8275, 0.2941, 0.8561], ["Al", 0.6876, 0.3517, 0.8437], ["O", 0.2731, 0.1977, 0.1672], ["O", 0.3622, 0.2577, 0.954], ["O", 0.2116, 0.6951, 0.2074], ["Ge", 0.2088, 0.6417, 0.4993], ["O", 0.86, 0.93, 0.7944], ["Ge", 0.075, 0.1263, 0.2885], ["Ge", 0.91, 0.7247, 0.027], ["N", 0.506, 0.9863, 0.5643], ["O", 0.2165, 0.0706, 0.9679], ["N", 0.2346, 0.2026, 0.7559], ["N", 0.9239, 0.1849, 0.3408]]}, "run_times": ["r²SCAN and HSE06 on the channel's crystal in our DFT code (8 atoms): 8 s on 16 vCPUs (Intel Xeon).", "melt, quench and vibrations of the glass with PET-MAD, 6 runs (123 atoms): 1,290 to 2,899 s each on 4 vCPUs (AMD EPYC, Intel Xeon).", "r²SCAN relaxation of the glass in our DFT code, 6 runs (123 atoms): 88 to 394 s each on 16 vCPUs (AMD EPYC, Intel Xeon).", "levels of the glass in our DFT code, once with HSE06 and twice with dielectric-dependent PBE0, 6 runs (123 atoms): 463 to 954 s each on 16 vCPUs (AMD EPYC, Intel Xeon).", "melt and quench of the insulator on the channel with PET-MAD, 10 runs (294 atoms): 777 to 1,402 s each on 16 vCPUs (AMD EPYC, Intel Xeon).", "r²SCAN relaxation of the stack in our DFT code, 10 runs (390 atoms): 213 to 458 s each on 16 vCPUs (AMD EPYC, Intel Xeon)."]}